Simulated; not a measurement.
{"material": "amorphous Al₀.₈Hf₀.₂O₁.₆ on 4H-SiC", "family": "amorphous insulators on GaN and silicon carbide", "design": {"channel": "4H-SiC", "host": "Al", "guest": "Hf", "share": 0.2, "nitrogen": 0}, "what": "one cell of amorphous Al₀.₈Hf₀.₂O₁.₆", "formula": "Al36Hf9O72", "method": "Quenched from the melt with the learned potential PET-MAD, which also gave the vibrations, and relaxed with its cell in r²SCAN (our DFT code). The gap with vibrations is from one snapshot, so its difference from the gap at rest is noisy. A gap is at Γ. It passes over one filled level for every 20 anions, and up to as many empty ones that are spread over fewer than ten atoms. Our DFT code is version 0.2.0, and VASP is version 6.6.1, in our patched build r10. PET-MAD gives forces in two ways, as the gradient of its energy and by a quicker direct prediction, which needn't agree with it. This cell was quenched with the gradient, and the glasses in the method's own check against measurements with the direct forces. The optical permittivity is from r²SCAN in VASP.", "check_against_measurements": {"summary": "Barriers for holes were compared with 18 photoemission values from three groups, mostly of simple oxides on GaN. A change of insulator within one group's values was 0.63 eV off, against 1.03 eV for predicting no change, but among the metal oxides alone it was hardly better than predicting no change. Barriers for electrons failed the same check (1.6 eV off, no better than no change), and oxynitrides, the interface's own dipole and the other properties are unchecked.", "properties": {"barrier for holes": {"bar": "missed, with an error in a change of 0.63 eV, where 0.5 was allowed and predicting no change gives 1.03", "least_change_taken_as_resolved": "0.65 eV"}}, "failed": {"barrier for electrons": "an error in a change of 1.63 eV, against a bar of 0.50 and 1.60 for predicting no change"}}, "known_limit": "Against 12 measured cases on GaN and SiC, ten of this method's conduction edges were within about 0.8 eV, as often high as low. MgO's was about 3 eV too low, and that of an oxide of Al and Ti 1.5 eV too high. So a change in the barrier for electrons between insulators was no better than predicting none.", "caveats": ["By our own rule, a cell is partly crystallised if its cations' strongest Bragg peak is over half a perfect crystal's. Glassy ones have 0.15 to 0.4 of it, and some lie between.", "The hybrid's gaps of these glasses can miss those of real films by about 2 eV either way. Silica's is 9.9 eV against a measured 8.9 (Afanas'ev and Stesmans, 2000), and MgO's barriers on GaN are 2.3 eV for holes and 0.1 for electrons, against a measured 1.2 and 2.8 (Supardan and colleagues, 2019)."], "quench_ps": 13.8, "partly_crystallised": false, "density_g_cm3": 4.681, "optical_permittivity_zz": 3.151, "gap_ev": {"r2scan": 4.608, "hse06": 5.669, "dielectric_dependent_pbe0": 7.086, "dielectric_dependent_pbe0_with_vibrations": 6.976}, "cations": {"Al": {"anions_around": 4.556, "median_bond_angstrom": 1.805}, "Hf": {"anions_around": 6.333, "median_bond_angstrom": 2.111}}, "largest_force_left_ev_angstrom": 0.032, "structure_from_learned_potential": {"lattice_angstrom": [[11.014, 0.0, 0.0], [0.0, 11.014, 0.0], [0.0, 0.0, 11.014]], "sites_fractional": [["O", 0.8337, 0.4708, 0.7193], ["Al", 0.8588, 0.4116, 0.2112], ["O", 0.35, 0.2784, 0.2352], ["O", 0.2454, 0.51, 0.2516], ["Al", 0.6345, 0.3145, 0.3127], ["O", 0.9852, 0.4967, 0.2602], ["Al", 0.9449, 0.5922, 0.7491], ["O", 0.3783, 0.1724, 0.7763], ["O", 0.8531, 0.2727, 0.1299], ["Al", 0.0823, 0.7097, 0.9367], ["O", 0.684, 0.289, 0.9253], ["O", 0.7795, 0.3822, 0.3432], ["O", 0.6506, 0.0361, 0.056], ["O", 0.382, 0.0489, 0.23], ["O", 0.34, 0.7794, 0.1903], ["O", 0.8972, 0.9703, 0.7537], ["O", 0.9804, 0.1632, 0.3209], ["O", 0.9475, 0.3692, 0.913], ["Al", 0.2026, 0.639, 0.6733], ["Al", 0.0047, 0.2265, 0.4705], ["O", 0.6098, 0.3066, 0.4697], ["O", 0.0676, 0.4607, 0.7439], ["O", 0.4962, 0.8962, 0.4585], ["O", 0.2978, 0.7619, 0.6916], ["O", 0.3791, 0.183, 0.4961], ["Al", 0.7242, 0.6617, 0.4032], ["Hf", 0.2891, 0.1523, 0.9321], ["O", 0.7253, 0.5608, 0.5255], ["Al", 0.4674, 0.5573, 0.7518], ["Al", 0.1222, 0.4113, 0.2524], ["O", 0.0964, 0.7844, 0.5057], ["Al", 0.3783, 0.8462, 0.5729], ["O", 0.5926, 0.6602, 0.3219], ["Al", 0.8134, 0.3499, 0.9955], ["Al", 0.9799, 0.6589, 0.2517], ["O", 0.9469, 0.1952, 0.746], ["O", 0.3056, 0.5257, 0.7309], ["Al", 0.8719, 0.047, 0.37], ["O", 0.5983, 0.8816, 0.2001], ["Hf", 0.2733, 0.148, 0.3491], ["O", 0.7265, 0.7917, 0.5029], ["O", 0.1306, 0.7025, 0.2668], ["O", 0.6063, 0.1751, 0.2376], ["Al", 0.6829, 0.0272, 0.212], ["O", 0.7132, 0.8095, 0.7612], ["Al", 0.4602, 0.1774, 0.1699], ["O", 0.5492, 0.4107, 0.2285], ["Al", 0.647, 0.9298, 0.4833], ["O", 0.5037, 0.3946, 0.6774], ["Al", 0.6202, 0.3635, 0.7896], ["Al", 0.2547, 0.641, 0.1271], ["O", 0.0879, 0.6769, 0.7779], ["O", 0.0575, 0.9429, 0.1428], ["O", 0.9521, 0.9348, 0.4518], ["O", 0.399, 0.552, 0.1053], ["Al", 0.7963, 0.6529, 0.0274], ["Al", 0.2156, 0.4, 0.7601], ["O", 0.8862, 0.7018, 0.6421], ["O", 0.7156, 0.2821, 0.6848], ["O", 0.3126, 0.9726, 0.9683], ["O", 0.5612, 0.4866, 0.8758], ["O", 0.4509, 0.915, 0.7072], ["Al", 0.947, 0.3539, 0.7396], ["Hf", 0.3673, 0.8281, 0.8577], ["O", 0.2083, 0.3315, 0.9043], ["O", 0.9491, 0.0882, 0.9753], ["O", 0.1935, 0.9826, 0.3301], ["Hf", 0.2666, 0.1242, 0.6449], ["O", 0.261, 0.96, 0.5626], ["O", 0.1453, 0.3234, 0.3879], ["Al", 0.0033, 0.0665, 0.8293], ["Al", 0.6297, 0.8629, 0.0383], ["Al", 0.9288, 0.7817, 0.5055], ["O", 0.9532, 0.3547, 0.555], ["O", 0.34, 0.7431, 0.4415], ["O", 0.8559, 0.1499, 0.509], ["O", 0.2205, 0.7633, 0.0058], ["O", 0.8022, 0.4929, 0.0795], ["O", 0.177, 0.5661, 0.523], ["Al", 0.4669, 0.3272, 0.5331], ["Al", 0.1935, 0.6912, 0.4158], ["Al", 0.5139, 0.5872, 0.9973], ["Hf", 0.4758, 0.7905, 0.3082], ["O", 0.1906, 0.1234, 0.099], ["O", 0.5541, 0.6543, 0.6644], ["O", 0.121, 0.1208, 0.5123], ["Hf", 0.2362, 0.9341, 0.1387], ["O", 0.9989, 0.8489, 0.9297], ["O", 0.6544, 0.0769, 0.8178], ["O", 0.0837, 0.3274, 0.1247], ["O", 0.8833, 0.6887, 0.3751], ["O", 0.3792, 0.4229, 0.4367], ["O", 0.1168, 0.5643, 0.0215], ["O", 0.1605, 0.0848, 0.7991], ["Al", 0.1201, 0.9502, 0.4721], ["Al", 0.601, 0.9315, 0.7648], ["Al", 0.9201, 0.892, 0.0764], ["Al", 0.8554, 0.8318, 0.8399], ["O", 0.6363, 0.6841, 0.0391], ["O", 0.4611, 0.1878, 0.0097], ["O", 0.5335, 0.8814, 0.9129], ["O", 0.8794, 0.6569, 0.8858], ["O", 0.4249, 0.6618, 0.8853], ["O", 0.7146, 0.0127, 0.3711], ["O", 0.2293, 0.3168, 0.625], ["Al", 0.3969, 0.4415, 0.246], ["Al", 0.0881, 0.4082, 0.9854], ["O", 0.9062, 0.7246, 0.1286], ["O", 0.851, 0.0076, 0.1966], ["Al", 0.7063, 0.6956, 0.6427], ["Hf", 0.7886, 0.111, 0.6794], ["Al", 0.2303, 0.4167, 0.4949], ["Al", 0.6111, 0.1442, 0.9525], ["Hf", 0.7719, 0.3894, 0.5397], ["Hf", 0.0049, 0.1388, 0.1348], ["O", 0.7843, 0.8542, 0.9904], ["O", 0.6632, 0.9967, 0.6192]]}, "structure_after_r2scan": {"lattice_angstrom": [[10.948, -0.012, 0.175], [-0.012, 10.981, 0.122], [0.175, 0.122, 11.009]], "sites_fractional": [["O", 0.8157, 0.4614, 0.7398], ["Al", 0.8654, 0.411, 0.2077], ["O", 0.3484, 0.2825, 0.235], ["O", 0.2463, 0.5124, 0.2564], ["Al", 0.6348, 0.3122, 0.3086], ["O", 0.9858, 0.5, 0.2612], ["Al", 0.9407, 0.5873, 0.7545], ["O", 0.3793, 0.1744, 0.7707], ["O", 0.8503, 0.271, 0.1302], ["Al", 0.0844, 0.7063, 0.9385], ["O", 0.6892, 0.2915, 0.9201], ["O", 0.7816, 0.3768, 0.3394], ["O", 0.6496, 0.0395, 0.0543], ["O", 0.3801, 0.053, 0.2292], ["O", 0.3467, 0.7821, 0.1892], ["O", 0.9001, 0.9637, 0.7497], ["O", 0.9865, 0.1637, 0.3201], ["O", 0.9497, 0.3612, 0.9159], ["Al", 0.2023, 0.6383, 0.6738], ["Al", 0.0054, 0.2282, 0.4705], ["O", 0.6074, 0.3014, 0.4659], ["O", 0.0586, 0.4581, 0.7386], ["O", 0.4982, 0.8924, 0.4589], ["O", 0.2943, 0.7628, 0.6948], ["O", 0.3785, 0.1882, 0.4947], ["Al", 0.7272, 0.6592, 0.4064], ["Hf", 0.2906, 0.1528, 0.9296], ["O", 0.7282, 0.5551, 0.5285], ["Al", 0.469, 0.5565, 0.75], ["Al", 0.1228, 0.4138, 0.2535], ["O", 0.0932, 0.7855, 0.5058], ["Al", 0.3786, 0.8456, 0.5748], ["O", 0.5972, 0.6574, 0.3259], ["Al", 0.811, 0.3514, 0.9973], ["Al", 0.982, 0.6631, 0.2481], ["O", 0.9436, 0.1889, 0.7502], ["O", 0.3052, 0.5233, 0.7294], ["Al", 0.871, 0.0499, 0.3696], ["O", 0.6023, 0.8827, 0.2028], ["Hf", 0.272, 0.1496, 0.3525], ["O", 0.7302, 0.7899, 0.5038], ["O", 0.1339, 0.7059, 0.2648], ["O", 0.6037, 0.1757, 0.2346], ["Al", 0.683, 0.0302, 0.2108], ["O", 0.7116, 0.806, 0.7632], ["Al", 0.4593, 0.1822, 0.1665], ["O", 0.5523, 0.4111, 0.2246], ["Al", 0.6478, 0.928, 0.4836], ["O", 0.5187, 0.4047, 0.6747], ["Al", 0.65, 0.3844, 0.783], ["Al", 0.26, 0.6459, 0.133], ["O", 0.0854, 0.6703, 0.7809], ["O", 0.0583, 0.9394, 0.1424], ["O", 0.9481, 0.9375, 0.4561], ["O", 0.4015, 0.5543, 0.1071], ["Al", 0.7951, 0.6556, 0.0321], ["Al", 0.2094, 0.3992, 0.7577], ["O", 0.8841, 0.6935, 0.6429], ["O", 0.7167, 0.2747, 0.6787], ["O", 0.3124, 0.9734, 0.9696], ["O", 0.5717, 0.4951, 0.8727], ["O", 0.4483, 0.9169, 0.7081], ["Al", 0.9395, 0.3476, 0.7409], ["Hf", 0.364, 0.8263, 0.8608], ["O", 0.2054, 0.3315, 0.903], ["O", 0.9462, 0.0702, 0.9801], ["O", 0.189, 0.9853, 0.3309], ["Hf", 0.2679, 0.122, 0.645], ["O", 0.2614, 0.9603, 0.5594], ["O", 0.1439, 0.3254, 0.3907], ["Al", 0.0021, 0.0568, 0.8308], ["Al", 0.6295, 0.8669, 0.0384], ["Al", 0.9246, 0.7812, 0.5057], ["O", 0.9493, 0.3536, 0.5589], ["O", 0.3378, 0.7439, 0.4424], ["O", 0.8534, 0.1544, 0.5044], ["O", 0.2221, 0.7592, 0.007], ["O", 0.804, 0.4935, 0.0803], ["O", 0.1761, 0.567, 0.5245], ["Al", 0.468, 0.3323, 0.5375], ["Al", 0.1912, 0.6931, 0.4156], ["Al", 0.5168, 0.5895, 0.9941], ["Hf", 0.4788, 0.7865, 0.3103], ["O", 0.1891, 0.1269, 0.0964], ["O", 0.5491, 0.6619, 0.658], ["O", 0.1193, 0.1209, 0.5156], ["Hf", 0.2368, 0.9371, 0.1438], ["O", 0.0029, 0.8463, 0.9229], ["O", 0.6558, 0.0725, 0.8173], ["O", 0.0795, 0.3295, 0.1301], ["O", 0.8865, 0.6906, 0.375], ["O", 0.3818, 0.4271, 0.4369], ["O", 0.1104, 0.5614, 0.0215], ["O", 0.1599, 0.0836, 0.8015], ["Al", 0.1171, 0.9514, 0.4756], ["Al", 0.5988, 0.9287, 0.7656], ["Al", 0.924, 0.9032, 0.0641], ["Al", 0.855, 0.8261, 0.8383], ["O", 0.6348, 0.6869, 0.0423], ["O", 0.4608, 0.1914, 0.0061], ["O", 0.5303, 0.8791, 0.9159], ["O", 0.8717, 0.6562, 0.8861], ["O", 0.4229, 0.6586, 0.8834], ["O", 0.7125, 0.0173, 0.3711], ["O", 0.2274, 0.3166, 0.6248], ["Al", 0.3996, 0.4436, 0.2474], ["Al", 0.086, 0.4071, 0.9873], ["O", 0.9078, 0.7257, 0.1253], ["O", 0.8519, 0.0136, 0.1977], ["Al", 0.7052, 0.6946, 0.6456], ["Hf", 0.7895, 0.1054, 0.6781], ["Al", 0.23, 0.4182, 0.4939], ["Al", 0.6118, 0.1478, 0.9474], ["Hf", 0.7683, 0.3806, 0.531], ["Hf", 0.0028, 0.14, 0.1344], ["O", 0.7856, 0.8567, 0.9889], ["O", 0.6645, 0.9921, 0.6187]]}, "run_times": ["r²SCAN and HSE06 on the channel's crystal in our DFT code (8 atoms): 8 s on 16 vCPUs (Intel Xeon).", "melt and quench of the insulator on the channel with PET-MAD, 10 runs (284 atoms): 934 to 4,664 s each on 16 vCPUs (AMD EPYC, Intel Xeon).", "r²SCAN relaxation of the stack in our DFT code, 10 runs (380 atoms): 167 to 525 s each on 16 vCPUs (AMD EPYC).", "melt, quench and vibrations of the glass with PET-MAD, on its energy's gradient, 6 runs (117 atoms): 4,605 to 6,360 s each on 4 vCPUs (AMD EPYC).", "r²SCAN relaxation of the glass in our DFT code, 6 runs (117 atoms): 74 to 332 s each on 16 vCPUs (AMD EPYC).", "levels of the glass in our DFT code, once with HSE06 and twice with dielectric-dependent PBE0, 6 runs (117 atoms): 200 to 386 s each on 16 vCPUs (AMD EPYC)."]}